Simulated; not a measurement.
{"formula": "MgTiO3", "space_group": "I4/mcm", "property": "band gap under pressure", "method": {"name": "r²SCAN, from cells of slightly less and more volume with the shape and atoms relaxed, at 0 K", "program": "dft", "known_error": "In our tests of r²SCAN on nine mostly stiff crystals without moments, the gap's dE/d ln V was on average 1.0 eV from the measured one and its dE/dP 7 meV per GPa, though a soft crystal's error per GPa can be many times that."}, "notes": ["The remaining notes are on the crystal's structure and ground state.", "The gap in r²SCAN is typically 20 to 30% too narrow, by our tests."], "caution": "Some of these results are doubtful; see the notes after them.", "structure": {"cell": {"a": 5.263, "c": 7.495}, "sites": [["Mg", "4b", 0, 0.5, 0.25], ["Ti", "4c", 0, 0, 0], ["O", "4a", 0, 0, 0.25], ["O", "8h", 0.1677, 0.6677, 0]], "relaxed_in": "r²SCAN", "starting_structure": "a guess, made by putting other elements into another crystal's structure, and relaxing or resizing it with learned potentials"}, "values": {"gap_slope_with_pressure_meV_per_GPa": 4.3, "gap_slope_with_log_volume_eV": -0.84, "least_direct_gap_slope_with_log_volume_eV": -1.07, "hydrostatic_bulk_modulus_GPa": 194}, "measured": ["Measured on MgTiO3 (R-3): bulk modulus 161 GPa (single crystal, high-pressure single-crystal X-ray diffraction)."], "ground_state": {"method": "r²SCAN", "program": "dft", "energy_above_hull_meV_per_atom": 271, "band_gap_eV": 2.61, "magnetic_order": "none"}, "notes_on_the_results": {"notes": ["With 2% less and more volume (steps of 0.02 in ln V), and the shape and atoms relaxed, the pressure changes by +4.05 and −3.71 GPa, which is a bulk modulus of 194 GPa. Each 1% of volume changes a by 0.41% and c by 0.18%.", "The r²SCAN gap changes by +16 meV when squeezed and by −18 meV when stretched, so dE/d ln V is −0.84 eV and dE/dP is 4.3 meV per GPa.", "The least direct gap changes by +20 meV when squeezed and by −23 meV when stretched, so its dE/d ln V is −1.07 eV and its dE/dP is 5.5 meV per GPa.", "A small strain leads to a lower energy, so the structure may be unstable, and these results are for it with its symmetry kept.", "A slope of under 1 eV in the volume is within the method's error, so even its sign is unsure.", "The remaining notes are on the crystal's structure and ground state.", "The crystal lies 271 meV per atom above another structure of this formula, a measured one (COD 9003758) in space group R-3."]}, "run_times": {"this_property": ["r²SCAN relaxation in a fixed cell, 5 runs (10 atoms, 7×7×7 k-mesh): from 7 s (1 step) to 15 s (3 steps) on 4 vCPUs (AMD EPYC), summing to 54 s.", "r²SCAN single point with band energies, 3 runs (10 atoms, 5×5×5 k-mesh, bands at 43 k-points): 6 to 7 s each on 4 vCPUs (AMD EPYC), summing to 19 s.", "Together these used 4.9 vCPU-minutes."]}}